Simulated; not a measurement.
{"material": "NiAl(110) on AlF₃(10−10) (rhombohedral trifluoride structure)", "family": "metal films on oxides and halides", "design": {"metal": "NiAl(110)", "substrate": "AlF3(10-10)"}, "interface": "NiAl(110) on AlF₃(10−10) (rhombohedral trifluoride structure)", "metal_structure": "caesium chloride", "model": "A clean film on a clean face, at 0 K. It is strained to a common cell with at least six of its atoms to a layer, and never to a smaller one or a multiple of that, even where the two lattices match, so it usually meets the face at many different sites. The work of adhesion is the work to part them, or twice the metal's surface energy if that is less. The contact angle follows from it by the Young–Dupré equation.", "method": "r²SCAN+rVV10 with PAW at 450 eV, in the DFT code. The learned potential PET-MAD searched for the face's reconstruction and the film's placing, and DFT relaxed the lowest that it found, with the ceramic's lower half held and the film's outer layers rigid. There is no dipole correction. Each material's crystal and surface energy, and an insulator's band edges, were calculated once beforehand, and aren't among this design's timed runs.", "check_against_measurements": {"summary": "The work of adhesion was compared with published wetting, mostly read at second hand (Harding 1970, Ogino 1973, Li 1992, Gladkikh 2015, and others). Nearly all is of liquid drops, whose works were divided by 0.78, the median ratio of the liquids' measured tensions to the calculated surface energies. On 46 pairs, changes were 0.73 J/m² off, against 0.84 for predicting none, but changes of substrate alone were no better than predicting none, and Fe, Co and Ni on silica came out about 1 J/m² too low. So the least change is supported only for a change of metal. A single contact angle, fitted to all pairs, does better, at 0.60. Pairs that reacted in the laboratory were left out, though some are allowed here, such as Ti on MgO. The angle was not scored, and the height and the barrier are unchecked. Three pairs that were found later, on Y₂O₃ and BaTiO₃, were missed by 0.4 to 0.6 J/m², and leave those figures nearly as they are. Only 16 of the listed crystals were compared, so the rest are unchecked, as are films of Sb, Bi and compounds.", "properties": {"work of adhesion": {"bar": "missed, with an error in a change of 0.73 J/m² where at most 0.45 was allowed, and 73% of signs right where 80% were needed", "least_change_taken_as_resolved": "0.8 J/m²"}}, "failed": {"a work of adhesion's change between two substrates": "an error in a change of 0.68 J/m², against a bar of 0.45 and 0.60 for predicting no change"}}, "known_limit": "The work to part is the strained film's, while the metal's surface energy is the unstrained one. The contact angle, the cap on the work of adhesion and any interface energy therefore mix the two, and may be biased where the strain changes the film's area by over 5%, as it does in this cell. The size of that bias wasn't calculated.", "warnings": ["The film is perfectly ordered, and none of its elements is let gather at a face. Its contact angle is only formal."], "work_of_adhesion_J_per_m2": 0.19, "work_to_part_J_per_m2": 0.19, "work_to_part_before_sides_relax_J_per_m2": 0.22, "work_to_part_by_PET_MAD_J_per_m2": 0.09, "given_back_as_sides_relax_J_per_m2": {"film": 0.01, "ceramic": 0.03}, "contact_angle_degrees": 155, "metal_surface_energy_J_per_m2": 2.0, "ceramic_surface_energy_mean_of_both_faces_J_per_m2": 1.28, "first_layer_above_highest_ceramic_atom_angstrom": 2.49, "first_layer_to_nearest_ceramic_atom": {"Al–F": {"least_angstrom": 2.34, "mean_angstrom": 3.16, "film_atoms": 11, "film_atoms_near_the_least": 4, "near_means_within_angstrom": 0.35}, "Al–Al": {"least_angstrom": 3.74, "mean_angstrom": 4.3, "film_atoms": 11, "film_atoms_near_the_least": 5, "near_means_within_angstrom": 0.35}, "Ni–F": {"least_angstrom": 3.19, "mean_angstrom": 3.54, "film_atoms": 11, "film_atoms_near_the_least": 4, "near_means_within_angstrom": 0.35}, "Ni–Al": {"least_angstrom": 4.23, "mean_angstrom": 4.6, "film_atoms": 11, "film_atoms_near_the_least": 5, "near_means_within_angstrom": 0.35}}, "in_the_top_angstrom_of_a_cell_of_the_bare_face": "2 F", "area_angstrom2": 120.0, "film_principal_strains": [0.0036, -0.0588], "angle_as_laid_between_film_shortest_in_plane_bond_and_face_shortest_repeat_degrees": 0.0, "k_mesh": [5, 1, 1], "electron_barrier_with_HSE06_edges_eV": 2.29, "ceramic_HSE06_gap_on_its_mesh_eV": 10.71, "barrier_range_over_the_middle_atoms_eV": 0.61, "barrier_definition": "The bulk's HSE06 conduction edge, lined up on the electrostatic potential at the slab's middle atoms, less the slab's r²SCAN+rVV10 Fermi level. The range is the span of those atoms' line-ups. That span is between single sites of a thin, relaxed slab, and isn't the mean's error. In 173 test designs the innermost atoms alone moved the mean by at most about 0.25 eV.", "bulk_HSE06_and_r2SCAN_edges_seconds_on_16_CPUs": 45, "crystals": ["AlF₃ is indexed in R-3c, with a = 4.802 Å, c = 12.491 Å, as DFT relaxed it. It started from the Crystallography Open Database's entry 1000467, which PET-MAD relaxed first.", "NiAl is indexed in Pm-3m, with a = 2.857 Å, as DFT relaxed it. It started from the Crystallography Open Database's entry 9008802, which PET-MAD relaxed first."], "structure_relaxed_by_PET_MAD": {"cell_angstrom": [[-1.723, 4.482, 0.0], [-23.319, -8.964, 0.0], [0.0, 0.0, 28.902]], "elements": ["F", "F", "F", "F", "F", "F", "Al", "Al", "Al", "Al", "F", "F", "F", "F", "F", "F", "F", "F", "F", "F", "F", "F", "Al", "Al", "Al", "Al", "F", "F", "F", "F", "F", "F", "F", "F", "F", "F", "F", "F", "Al", "Al", "Al", "Al", "F", "F", "F", "F", "F", "F", "F", "F", "F", "F", "F", "F", "Al", "Al", "Al", "Al", "F", "F", "F", "F", "F", "F", "F", "F", "F", "F", "F", "F", "Al", "Al", "Al", "Al", "F", "F", "F", "F", "F", "F", "F", "F", "F", "F", "F", "F", "Al", "Al", "Al", "Al", "F", "F", "F", "F", "F", "F", "Al", "Al", "Al", "Al", "Al", "Al", "Al", "Al", "Al", "Al", "Al", "Ni", "Ni", "Ni", "Ni", "Ni", "Ni", "Ni", "Ni", "Ni", "Ni", "Ni", "Al", "Al", "Al", "Al", "Al", "Al", "Al", "Al", "Al", "Al", "Al", "Ni", "Ni", "Ni", "Ni", "Ni", "Ni", "Ni", "Ni", "Ni", "Ni", "Ni", "Al", "Al", "Al", "Al", "Al", "Al", "Al", "Al", "Al", "Al", "Al", "Ni", "Ni", "Ni", "Ni", "Ni", "Ni", "Ni", "Ni", "Ni", "Ni", "Ni", "Al", "Al", "Al", "Al", "Al", "Al", "Al", "Al", "Al", "Al", "Al", "Ni", "Ni", "Ni", "Ni", "Ni", "Ni", "Ni", "Ni", "Ni", "Ni", "Ni"], "positions_angstrom": [[-9.545, -3.097, 5.5], [-21.205, -7.579, 5.5], [-5.054, 2.615, 5.503], [-16.714, -1.867, 5.503], [-7.877, 0.176, 6.797], [-19.537, -4.306, 6.797], [-4.026, -1.445, 6.904], [-15.685, -5.927, 6.904], [-11.508, 0.614, 6.903], [-23.168, -3.868, 6.903], [-1.625, 1.316, 6.797], [-13.285, -3.166, 6.797], [-11.884, -1.04, 6.922], [-23.544, -5.522, 6.922], [-5.413, -0.468, 6.921], [-17.072, -4.95, 6.921], [-6.192, 1.727, 7.905], [-17.852, -2.755, 7.905], [-10.993, -3.19, 7.902], [-22.653, -7.672, 7.902], [-3.051, -0.632, 8.058], [-14.711, -5.113, 8.058], [-0.953, 2.166, 8.077], [-12.613, -2.316, 8.077], [-6.809, -0.006, 8.078], [-18.469, -4.488, 8.078], [-10.241, 0.665, 8.059], [-21.901, -3.817, 8.059], [-7.124, -1.751, 8.369], [-18.784, -6.233, 8.369], [-2.355, 3.25, 8.37], [-14.015, -1.231, 8.37], [-1.512, 0.986, 9.309], [-13.172, -3.496, 9.309], [-8.015, 0.495, 9.309], [-19.675, -3.987, 9.309], [-11.724, -1.414, 9.477], [-23.383, -5.896, 9.477], [-7.773, -2.988, 9.477], [-19.433, -7.47, 9.477], [-1.943, -0.747, 9.477], [-13.603, -5.229, 9.477], [-5.545, -0.08, 9.477], [-17.205, -4.562, 9.477], [-4.12, 2.014, 9.749], [-15.78, -2.468, 9.749], [-9.263, -2.014, 9.749], [-20.922, -6.496, 9.749], [-10.149, 0.202, 10.613], [-21.81, -4.263, 10.612], [-3.289, -0.231, 10.611], [-14.943, -4.705, 10.607], [-7.016, -2.172, 10.975], [-18.68, -6.608, 10.937], [-4.803, 0.737, 10.82], [-16.458, -3.736, 10.812], [-10.631, -1.537, 10.823], [-22.278, -5.992, 10.821], [-2.552, 3.639, 10.964], [-14.212, -0.863, 10.972], [-11.056, -3.264, 11.082], [-22.686, -7.722, 11.04], [-6.279, 1.73, 11.056], [-17.91, -2.698, 11.001], [-5.425, -0.472, 12.0], [-17.074, -4.941, 11.997], [-11.899, -1.06, 12.009], [-23.564, -5.512, 11.993], [-4.06, 1.61, 12.254], [-15.714, -2.847, 12.222], [-23.216, -8.878, 12.284], [-11.581, -4.466, 12.32], [-7.443, 2.262, 12.305], [-19.089, -2.215, 12.246], [-9.485, -1.688, 12.251], [-21.172, -6.105, 12.292], [-8.11, 0.526, 12.599], [-19.648, -3.984, 12.339], [-1.534, 0.973, 12.5], [-13.219, -3.625, 12.597], [-2.381, 3.338, 13.494], [-14.03, -1.293, 13.558], [-7.105, -1.776, 13.522], [-18.772, -6.304, 13.461], [-10.881, -3.655, 13.629], [-22.538, -8.047, 13.589], [-8.543, -0.893, 13.417], [-20.11, -5.275, 13.332], [-2.788, 1.701, 13.374], [-14.522, -2.916, 13.431], [-6.368, 2.12, 13.6], [-18.052, -2.403, 13.566], [-3.145, 1.056, 14.849], [-15.073, -3.813, 14.702], [-9.355, -0.754, 14.854], [-20.723, -4.68, 14.741], [-24.989, -4.834, 17.184], [-23.494, -2.42, 17.2], [-29.713, -5.272, 17.206], [-28.197, -2.844, 17.081], [-31.18, -7.655, 17.199], [-35.895, -8.084, 17.151], [-34.423, -5.608, 17.024], [-39.112, -6.019, 17.221], [-42.093, -10.954, 17.134], [-40.608, -8.496, 17.039], [-45.322, -8.915, 17.066], [-25.857, -2.593, 17.42], [-22.627, -4.655, 17.446], [-30.541, -3.013, 17.442], [-27.341, -5.101, 17.437], [-32.076, -5.434, 17.422], [-36.754, -5.845, 17.431], [-33.547, -7.84, 17.434], [-38.256, -8.267, 17.428], [-42.962, -8.719, 17.406], [-39.741, -10.738, 17.42], [-44.45, -11.154, 17.419], [-26.589, -3.829, 19.337], [-25.102, -1.382, 19.353], [-31.308, -4.227, 19.352], [-28.091, -6.274, 19.36], [-32.799, -6.656, 19.354], [-37.507, -7.069, 19.354], [-34.3, -9.098, 19.34], [-39.005, -9.513, 19.342], [-43.707, -9.931, 19.34], [-42.218, -7.486, 19.334], [-45.201, -12.375, 19.344], [-24.24, -3.622, 19.382], [-46.06, -10.131, 19.364], [-28.939, -4.026, 19.346], [-27.456, -1.593, 19.375], [-30.447, -6.467, 19.388], [-35.154, -6.854, 19.366], [-33.674, -4.427, 19.34], [-36.648, -9.307, 19.381], [-41.355, -9.726, 19.358], [-39.868, -7.28, 19.365], [-42.847, -12.174, 19.359], [-24.987, -4.836, 21.382], [-23.494, -2.391, 21.382], [-29.697, -5.243, 21.382], [-28.203, -2.799, 21.382], [-31.19, -7.688, 21.382], [-35.9, -8.095, 21.382], [-34.406, -5.651, 21.382], [-39.116, -6.058, 21.382], [-42.103, -10.948, 21.382], [-40.61, -8.503, 21.382], [-45.319, -8.91, 21.382], [-25.848, -2.595, 21.382], [-22.632, -4.632, 21.382], [-30.558, -3.002, 21.382], [-27.342, -5.04, 21.382], [-32.052, -5.447, 21.382], [-36.761, -5.855, 21.382], [-33.545, -7.892, 21.382], [-38.255, -8.299, 21.382], [-42.965, -8.707, 21.382], [-39.748, -10.744, 21.382], [-44.458, -11.151, 21.382], [-26.595, -3.817, 23.402], [-25.102, -1.373, 23.402], [-31.305, -4.225, 23.402], [-28.089, -6.262, 23.402], [-32.798, -6.669, 23.402], [-37.508, -7.077, 23.402], [-34.292, -9.114, 23.402], [-39.002, -9.522, 23.402], [-43.711, -9.929, 23.402], [-42.218, -7.484, 23.402], [-45.205, -12.374, 23.402], [-24.24, -3.614, 23.402], [-46.066, -10.133, 23.402], [-28.95, -4.021, 23.402], [-27.457, -1.576, 23.402], [-30.444, -6.466, 23.402], [-35.153, -6.873, 23.402], [-33.66, -4.428, 23.402], [-36.647, -9.318, 23.402], [-41.356, -9.725, 23.402], [-39.863, -7.281, 23.402], [-42.85, -12.17, 23.402]]}, "structure_relaxed_by_DFT": {"cell_angstrom": [[-1.723, 4.482, 0.0], [-23.319, -8.964, 0.0], [0.0, 0.0, 28.902]], "elements": ["F", "F", "F", "F", "F", "F", "Al", "Al", "Al", "Al", "F", "F", "F", "F", "F", "F", "F", "F", "F", "F", "F", "F", "Al", "Al", "Al", "Al", "F", "F", "F", "F", "F", "F", "F", "F", "F", "F", "F", "F", "Al", "Al", "Al", "Al", "F", "F", "F", "F", "F", "F", "F", "F", "F", "F", "F", "F", "Al", "Al", "Al", "Al", "F", "F", "F", "F", "F", "F", "F", "F", "F", "F", "F", "F", "Al", "Al", "Al", "Al", "F", "F", "F", "F", "F", "F", "F", "F", "F", "F", "F", "F", "Al", "Al", "Al", "Al", "F", "F", "F", "F", "F", "F", "Al", "Al", "Al", "Al", "Al", "Al", "Al", "Al", "Al", "Al", "Al", "Ni", "Ni", "Ni", "Ni", "Ni", "Ni", "Ni", "Ni", "Ni", "Ni", "Ni", "Al", "Al", "Al", "Al", "Al", "Al", "Al", "Al", "Al", "Al", "Al", "Ni", "Ni", "Ni", "Ni", "Ni", "Ni", "Ni", "Ni", "Ni", "Ni", "Ni", "Al", "Al", "Al", "Al", "Al", "Al", "Al", "Al", "Al", "Al", "Al", "Ni", "Ni", "Ni", "Ni", "Ni", "Ni", "Ni", "Ni", "Ni", "Ni", "Ni", "Al", "Al", "Al", "Al", "Al", "Al", "Al", "Al", "Al", "Al", "Al", "Ni", "Ni", "Ni", "Ni", "Ni", "Ni", "Ni", "Ni", "Ni", "Ni", "Ni"], "positions_angstrom": [[-9.545, -3.097, 5.5], [-21.205, -7.579, 5.5], [-5.054, 2.615, 5.503], [-16.714, -1.867, 5.503], [-7.877, 0.176, 6.797], [-19.537, -4.306, 6.797], [-4.026, -1.445, 6.904], [-15.685, -5.927, 6.904], [-11.508, 0.614, 6.903], [-23.168, -3.868, 6.903], [-1.625, 1.316, 6.797], [-13.285, -3.166, 6.797], [-11.884, -1.04, 6.922], [-23.544, -5.522, 6.922], [-5.413, -0.468, 6.921], [-17.072, -4.95, 6.921], [-6.192, 1.727, 7.905], [-17.852, -2.755, 7.905], [-10.993, -3.19, 7.902], [-22.653, -7.672, 7.902], [-3.051, -0.632, 8.058], [-14.711, -5.113, 8.058], [-0.953, 2.166, 8.077], [-12.613, -2.316, 8.077], [-6.809, -0.006, 8.078], [-18.469, -4.488, 8.078], [-10.241, 0.665, 8.059], [-21.901, -3.817, 8.059], [-7.124, -1.751, 8.369], [-18.784, -6.233, 8.369], [-2.355, 3.25, 8.37], [-14.015, -1.231, 8.37], [-1.512, 0.986, 9.309], [-13.172, -3.496, 9.309], [-8.015, 0.495, 9.309], [-19.675, -3.987, 9.309], [-11.724, -1.414, 9.477], [-23.383, -5.896, 9.477], [-7.773, -2.988, 9.477], [-19.433, -7.47, 9.477], [-1.943, -0.747, 9.477], [-13.603, -5.229, 9.477], [-5.545, -0.08, 9.477], [-17.205, -4.562, 9.477], [-4.12, 2.014, 9.749], [-15.78, -2.468, 9.749], [-9.263, -2.014, 9.749], [-20.922, -6.496, 9.749], [-10.157, 0.201, 10.579], [-21.816, -4.271, 10.581], [-3.297, -0.236, 10.578], [-14.952, -4.713, 10.576], [-7.004, -2.188, 10.944], [-18.663, -6.635, 10.915], [-4.804, 0.74, 10.839], [-16.457, -3.736, 10.836], [-10.626, -1.536, 10.844], [-22.28, -6.002, 10.844], [-2.549, 3.65, 10.931], [-14.208, -0.841, 10.936], [-11.055, -3.259, 11.064], [-22.699, -7.727, 11.037], [-6.285, 1.722, 11.041], [-17.916, -2.718, 11.007], [-5.426, -0.489, 11.974], [-17.073, -4.962, 11.977], [-11.907, -1.048, 11.982], [-23.572, -5.51, 11.973], [-4.027, 1.612, 12.214], [-15.677, -2.862, 12.205], [-23.235, -8.893, 12.302], [-11.586, -4.454, 12.326], [-7.448, 2.248, 12.313], [-19.096, -2.232, 12.273], [-9.462, -1.651, 12.229], [-21.146, -6.104, 12.259], [-8.094, 0.515, 12.588], [-19.658, -3.993, 12.383], [-1.537, 0.956, 12.5], [-13.206, -3.595, 12.567], [-2.377, 3.284, 13.462], [-14.026, -1.281, 13.49], [-7.11, -1.769, 13.479], [-18.779, -6.285, 13.435], [-10.86, -3.621, 13.588], [-22.53, -8.049, 13.565], [-8.55, -0.881, 13.454], [-20.147, -5.285, 13.383], [-2.804, 1.645, 13.407], [-14.502, -2.916, 13.452], [-6.339, 2.109, 13.56], [-18.025, -2.413, 13.549], [-3.262, 0.8, 14.721], [-15.072, -3.896, 14.624], [-9.477, -0.679, 14.787], [-20.939, -4.684, 14.673], [-25.019, -4.841, 17.144], [-23.514, -2.413, 17.159], [-29.732, -5.263, 17.157], [-28.22, -2.82, 17.17], [-31.213, -7.667, 17.164], [-35.919, -8.09, 17.117], [-34.454, -5.611, 17.086], [-39.151, -6.029, 17.18], [-42.125, -10.954, 17.111], [-40.633, -8.499, 17.099], [-45.353, -8.902, 17.13], [-25.869, -2.592, 17.412], [-22.664, -4.655, 17.435], [-30.577, -3.012, 17.422], [-27.371, -5.077, 17.431], [-32.094, -5.436, 17.404], [-36.796, -5.859, 17.42], [-33.574, -7.837, 17.424], [-38.275, -8.264, 17.417], [-42.991, -8.716, 17.402], [-39.781, -10.745, 17.426], [-44.478, -11.136, 17.414], [-26.616, -3.824, 19.312], [-25.126, -1.381, 19.324], [-31.334, -4.226, 19.317], [-28.114, -6.273, 19.327], [-32.826, -6.654, 19.323], [-37.534, -7.069, 19.324], [-34.322, -9.1, 19.304], [-39.028, -9.513, 19.311], [-43.734, -9.924, 19.316], [-42.244, -7.49, 19.311], [-45.228, -12.371, 19.313], [-24.265, -3.62, 19.357], [-46.088, -10.129, 19.35], [-28.972, -4.031, 19.337], [-27.477, -1.583, 19.364], [-30.472, -6.465, 19.357], [-35.183, -6.858, 19.352], [-33.696, -4.421, 19.325], [-36.673, -9.308, 19.355], [-41.381, -9.729, 19.345], [-39.892, -7.278, 19.35], [-42.873, -12.164, 19.347], [-25.011, -4.835, 21.354], [-23.517, -2.39, 21.354], [-29.721, -5.242, 21.354], [-28.227, -2.798, 21.354], [-31.214, -7.687, 21.354], [-35.924, -8.095, 21.354], [-34.43, -5.65, 21.354], [-39.14, -6.057, 21.354], [-42.127, -10.947, 21.354], [-40.634, -8.502, 21.354], [-45.343, -8.91, 21.354], [-25.872, -2.594, 21.354], [-22.656, -4.631, 21.354], [-30.582, -3.002, 21.354], [-27.366, -5.039, 21.354], [-32.075, -5.446, 21.354], [-36.785, -5.854, 21.354], [-33.569, -7.891, 21.354], [-38.279, -8.298, 21.354], [-42.988, -8.706, 21.354], [-39.772, -10.743, 21.354], [-44.482, -11.15, 21.354], [-26.619, -3.816, 23.374], [-25.126, -1.372, 23.374], [-31.329, -4.224, 23.374], [-28.112, -6.261, 23.374], [-32.822, -6.668, 23.374], [-37.532, -7.076, 23.374], [-34.316, -9.113, 23.374], [-39.025, -9.521, 23.374], [-43.735, -9.928, 23.374], [-42.242, -7.483, 23.374], [-45.229, -12.373, 23.374], [-24.264, -3.613, 23.374], [-46.09, -10.132, 23.374], [-28.974, -4.02, 23.374], [-27.48, -1.576, 23.374], [-30.467, -6.465, 23.374], [-35.177, -6.872, 23.374], [-33.684, -4.428, 23.374], [-36.67, -9.317, 23.374], [-41.38, -9.724, 23.374], [-39.887, -7.28, 23.374], [-42.874, -12.169, 23.374]]}, "run_times": ["search of a film's placings with PET-MAD (184 atoms): 443 s on 16 vCPUs (AMD EPYC).", "r²SCAN+rVV10 relaxation of a slab, 5 runs (88 to 184 atoms): 100 to 804 s each on 16 vCPUs (AMD EPYC, Intel Xeon).", "r²SCAN+rVV10 levels of a slab (184 atoms): 106 s on 16 vCPUs (AMD EPYC)."]}